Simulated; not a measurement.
{"series": "Si(CH3)2(OH)*, on the clean faces of conductors", "what_changes": "the face", "about": "These values are gathered from the members' own records, and the series may have further members that aren't given here. A pair of members is compared in the methods that have both. The methods disagree on it if two put it in opposite orders, each by more than any stated margin, and it's otherwise too close to tell if one is within that margin. Signs are counted likewise. A percentage is null where the mean size is within the margin. Agreement between methods doesn't show that they're right.", "quantities": [{"quantity": "the energy of 2 CH4(g) + SiH4(g) + H2O(g) → Si(CH3)2(OH)* + 3.5 H2(g), in eV", "methods_and_checks": ["Plane-wave PAW DFT. rev-vdW-DF2 made the structures and vibrations, from starts that learned potentials proposed, and r²SCAN+rVV10, optB88-vdW and RPBE are single points on those structures. optB88-vdW is close kin to rev-vdW-DF2, so their agreement shows little, and RPBE has no dispersion, so it binds large fragments too weakly. A star marks what is adsorbed. Each fragment is alone in its cell on a clean face, where a film that grows is crowded and rough. Energies are electronic, with no zero-point energy unless they say so. Against 9 binding energies of H, O and small molecules on Ru, Rh and Ir, derived from measurements, the mean absolute error was 0.33 eV (29% of the mean size) in rev-vdW-DF2, 0.49 (43%) in r²SCAN+rVV10, 0.33 (29%) in optB88-vdW and 0.29 (25%) in RPBE. In rev-vdW-DF2, all of them were too strong. RPBE's error is mostly that of NH₃ and two alkanes, which it binds too weakly or not at all. In rev-vdW-DF2, 7 differences between them of over 0.2 eV (0.61 on average) were 25% off, and 100% had the right sign. So rev-vdW-DF2 missed our pass mark (0.2 eV and 25%, with differences under 50% off and 85% right in sign). Trends between faces are barely tested. No measured case had a halogen, a precursor or a large ligand, or was on Mo or a compound."], "members": [{"member": "Mo(110)", "rev-vdW-DF2": -1.91, "r²SCAN+rVV10": -2.11, "optB88-vdW": -1.9, "RPBE": -0.55}, {"member": "Ru(0001)", "rev-vdW-DF2": -1.89, "r²SCAN+rVV10": -2.18, "optB88-vdW": -1.86, "RPBE": -0.4}, {"member": "W(110)", "rev-vdW-DF2": -1.99, "r²SCAN+rVV10": -2.28, "optB88-vdW": -1.95, "RPBE": -0.65}], "agreement": {"margin": 0.05, "all methods but RPBE": {"on_each_member's_sign": {"agree": 3, "disagree": 0}, "on_each_pair's_order": {"agree": 1, "disagree": 0, "too_close_to_tell": 2}}, "all methods": {"on_each_member's_sign": {"agree": 3, "disagree": 0}, "on_each_pair's_order": {"agree": 1, "disagree": 1, "too_close_to_tell": 1}}, "r²SCAN+rVV10 against rev-vdW-DF2": {"on_each_member's_sign": {"agree": 3, "disagree": 0}, "on_each_pair's_order": {"agree": 2, "disagree": 0, "too_close_to_tell": 1}, "mean_difference": -0.26, "mean_absolute_difference_as_percent_of_the_mean_size": 13.5, "mean_absolute_difference_in_changes_between_members_as_percent_of_their_mean_size": 90.0}, "optB88-vdW against rev-vdW-DF2": {"on_each_member's_sign": {"agree": 3, "disagree": 0}, "on_each_pair's_order": {"agree": 1, "disagree": 0, "too_close_to_tell": 2}, "mean_difference": 0.0267, "mean_absolute_difference_as_percent_of_the_mean_size": 1.4, "mean_absolute_difference_in_changes_between_members_as_percent_of_their_mean_size": 30.0}, "RPBE against rev-vdW-DF2": {"on_each_member's_sign": {"agree": 3, "disagree": 0}, "on_each_pair's_order": {"agree": 2, "disagree": 0, "too_close_to_tell": 1}, "mean_difference": 1.4, "mean_absolute_difference_as_percent_of_the_mean_size": 72.4, "mean_absolute_difference_in_changes_between_members_as_percent_of_their_mean_size": 150.0}}}]}